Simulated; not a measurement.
{"formula": "Fe3Ir3Si2", "space_group": "R3m", "property": "orbital make-up of the electronic states", "method": {"name": "r²SCAN, with Löwdin's projections of the states", "program": "our DFT code", "known_error": "In our tests on 61 crystals, our DFT code and VASP agreed within 0.05 eV on a centre and 1 point on a share nine times in ten, but another choice of orbitals often changes a share by 10 to 60% of itself, and typically moves a centre by 0.1 eV, or by 0.3 for an early metal's d and 0.7 for a metal's p."}, "notes": ["Our DFT code projects the states on free atoms' orbitals, made orthogonal by Löwdin's method, and our own script averages over energy, so counts and shares are approximate.", "A shell's centre is the mean energy of the middle 80% of its filled states, over all its element's atoms, and its marks are the means around their 10% and 90% points. Its count includes its share of the bonds, so a formally empty shell has one too.", "Energies are from the Fermi level, and states are counted down to −12 eV, or −17 for Si 3p. A shell may have gaps between its marks, so its centre is a mean and needn't be a level. Weight in a distant band can pull a mark far out, and the centre too.", "Densities of states are of both spins, and are converged to about 5%, except beside narrow peaks and in dips. Those at the Fermi level are averaged over about 0.1 eV, so beside a steep edge they take in its tail.", "The rest of the states lies in shells that aren't named, such as most elements' outer s, or in no orbital, as between the atoms. Most metals' empty p shells aren't projected on, so their neighbours' counts and shares take in part of that weight.", "These states are calculated without spin–orbit coupling, which would split Ir 5d.", "The remaining notes are on the crystal's structure and ground state.", "r²SCAN puts the magnetic metals Cr, Fe and Co too low in energy beside many of their compounds, so one that has been made can seem unstable, most of all where that element is among its competing phases.", "r²SCAN can give a metal moments that are too large, or that the real one lacks, and can choose the wrong order."], "values": {"filled_shells": {"Fe 3d": {"electrons_per_atom": 6.6, "centre_eV": -3.61, "lower_mark_eV": -6.1, "upper_mark_eV": -1.3}, "Ir 5d": {"electrons_per_atom": 8.1, "centre_eV": -4.19, "lower_mark_eV": -7.0, "upper_mark_eV": -1.6}, "Si 3p": {"electrons_per_atom": 3.0, "centre_eV": -5.71, "lower_mark_eV": -8.2, "upper_mark_eV": -2.1}}, "states_at_the_fermi_level_per_eV_per_atom": 0.49, "mean_states_per_eV_per_atom_in_ranges_from_the_fermi_level": {"−1.5 to 0 eV": 0.48, "−0.3 to 0 eV": 0.28, "0 to 0.3 eV": 0.59, "0 to 1.5 eV": 0.89}, "shares_at_the_fermi_level_percent": {"Fe 3d": 53, "Ir 5d": 29, "Si 3p": 9, "the rest": 10}, "states_at_the_fermi_level_per_eV_per_atom_of_its_element": {"Fe 3d": 0.68, "Ir 5d": 0.38, "Si 3p": 0.17}}, "structure": {"cell": {"a": 4.161, "c": 20.465}, "sites": [["Fe", "3a", 0, 0, 0], ["Fe", "3a", 0, 0, 0.1196], ["Fe", "3a", 0, 0, 0.4913], ["Ir", "3a", 0, 0, 0.3681], ["Ir", "3a", 0, 0, 0.6188], ["Ir", "3a", 0, 0, 0.8714], ["Si", "3a", 0, 0, 0.2418], ["Si", "3a", 0, 0, 0.748]], "relaxed_in": "r²SCAN", "starting_structure": "a guess, made by putting other elements into another crystal's structure, and relaxing or resizing it with learned potentials"}, "ground_state": {"method": "r²SCAN", "program": "our DFT code", "energy_above_hull_meV_per_atom": 79, "magnetic_order": "ferromagnetic"}, "notes_on_the_results": {"notes": ["Within 1.5 eV of the Fermi level the density of states, per eV and atom and averaged over about 0.1 eV, is highest (1.43) at +1.05 eV. It stays above half of that from +0.38 to +1.33 eV. Within 1.5 eV of the Fermi level it is lowest (0.24) at −0.20 eV."]}, "run_times": {"this_property": ["Our DFT code, r²SCAN single point with density of states (8 atoms, 10×10×10 k-mesh, 19×19×19 k-mesh for the density of states, spin-polarised): 2.9 min on 16 vCPUs (Intel Xeon)."]}}